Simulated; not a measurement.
{"formula": "Sr3Al2WO9", "space_group": "P-3m1", "property": "electronic permittivity and Born charges", "method": {"name": "HSE06 perturbation theory, with the ions held, on the structure from r²SCAN", "program": "dft", "known_error": "In our tests of HSE06 on 19 crystals without moments, the electronic permittivity was typically 2% from the measured one, and at worst 35% too low."}, "notes": ["The indices and the reflectance, at normal incidence, hold well below the gap and above the vibrations, and the polarisability is by Clausius and Mossotti's relation. A single permittivity is a mean over directions, and the single index and the reflectance follow from the mean electronic permittivity. The principal indices are listed lowest first, and the birefringence is their spread.", "Tensors have x along a and y in the plane of a and b, and a Born tensor is that of the atom at its site's listed position, with a row for each direction of the field. An element's sites are numbered in the structure's order.", "The structure's stability wasn't tested in HSE06.", "The values leave out spin–orbit coupling.", "The remaining notes are on the crystal's structure and ground state.", "The gap in r²SCAN is typically 20 to 30% too narrow, by our tests.", "With spin–orbit coupling a gap in r²SCAN is usually too narrow, so it needn't be nearer the real one than the gap without."], "structure": {"cell": {"a": 5.426, "c": 6.684}, "sites": [["Sr", "1a", 0, 0, 0], ["Sr", "2d", "1/3", "2/3", 0.3143], ["Al", "2d", "1/3", "2/3", 0.8522], ["W", "1b", 0, 0, 0.5], ["O", "3e", 0.5, 0, 0], ["O", "6i", 0.1669, 0.8331, 0.6651]], "relaxed_in": "r²SCAN", "starting_structure": "a calculated one from the Alexandria database"}, "values": {"electronic_permittivity": 3.98, "refractive_index": 2.0, "principal_refractive_indices": [1.995, 1.995, 1.995], "birefringence": 0.001, "reflectance_below_the_gap": 0.11, "electronic_polarisability_Å3_per_formula_unit": 20.3, "electronic_permittivity_tensor": [[3.98, 0, 0], [0, 3.98, 0], [0, 0, 3.98]], "born_charges_e": [{"site": "Sr1", "mean": 2.59, "tensor": [[2.37, 0, 0], [0, 2.37, 0], [0, 0, 3.02]]}, {"site": "Sr2", "mean": 2.56, "tensor": [[2.64, 0, 0], [0, 2.64, 0], [0, 0, 2.4]]}, {"site": "Al", "mean": 3.63, "tensor": [[3.57, 0, 0], [0, 3.57, 0], [0, 0, 3.75]]}, {"site": "W", "mean": 7.1, "tensor": [[7.32, 0, 0], [0, 7.32, 0], [0, 0, 6.67]]}, {"site": "O1", "mean": -2.33, "tensor": [[-2.16, 0, 0], [0, -2.32, 0.07], [0, -0.38, -2.5]]}, {"site": "O2", "mean": -2.51, "tensor": [[-2.98, 0.71, -1.08], [0.71, -2.15, 0.62], [-0.86, 0.5, -2.41]]}]}, "ground_state": {"method": "r²SCAN", "program": "dft", "energy_above_hull_meV_per_atom": 0, "magnetic_order": "none"}, "run_times": {"this_property": ["HSE06 single point (15 atoms, 36 k-points): 11 s on 16 vCPUs (AMD EPYC).", "HSE06 DFPT permittivity and Born charges with their ground state (15 atoms, 36 k-points, further k-points of its own for the field's response): 71 s on 16 vCPUs (AMD EPYC).", "Together these used 22 vCPU-minutes."]}}